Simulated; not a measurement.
{"formula": "Cs3Co2F9", "space_group": "C2/c", "property": "lattice thermal conductivity", "of": {"temperature_K": 600}, "method": {"name": "the phonons' Boltzmann equation with three-phonon, four-phonon and isotope scattering but none by spins, and wave-like tunnelling between branches, on forces from r²SCAN+U", "program": "The DFT code, phono3py 4.13 and FourPhonon 1.3, with our own scripts for the force constants", "known_error": "In our tests near 300 K, some in PBEsol, crystals that were too anharmonic for this method or had imaginary modes came out at 0.3 to 4 times the measured value."}, "notes": ["The crystal is taken as perfectly ordered, and any mixing of its elements on one kind of site, as in a solid solution, would usually lower the conductivity, and greatly if their masses differ widely.", "The forces are those of the ferromagnetic state that was calculated, at 0 K. Heat that the spins carry is left out, and so is their scattering of phonons. That scattering would lower the lattice's part, above all where the spins are disordered. In our test at 300 K, MnF₂, MnO and MnTe, and NiO and Fe₂O₃ with a U, came out at 0.7 to 1.4 times their measured conductivities, but Cr₂O₃ at 3.4 times.", "An element's sites are numbered in the order in which the structure lists them.", "Wavevectors q are in the reciprocal axes of the conventional cell.", "The remaining notes are on the crystal's structure and ground state.", "In our tests on five chlorides and bromides, the gap in r²SCAN with a U was up to 1.5 eV too narrow. We have tested no fluoride, whose gap may be several eV too narrow.", "r²SCAN+U can choose the wrong magnetic order, or give one to a crystal that really has none.", "With a U, an order of the d orbitals can distort a crystal far more than it really does."], "caution": "Some of these results are doubtful; see the notes after them.", "values": {"conductivity_W_per_m_K": null}, "structure": {"cell": {"a": 11.609, "b": 10.949, "c": 7.966, "beta": 94.43}, "sites": [["Cs", "4e", 0, 0.0874, 0.25], ["Cs", "8f", 0.1721, 0.4239, 0.0945], ["Co", "8f", 0.0969, 0.2516, 0.653], ["F", "4e", 0, 0.6116, 0.25], ["F", "8f", 0.0655, 0.1826, 0.8812], ["F", "8f", 0.0751, 0.3208, 0.4441], ["F", "8f", 0.1596, 0.1022, 0.5867], ["F", "8f", 0.2298, 0.3173, 0.7543]], "relaxed_in": "r²SCAN+U (U = 2.3 eV on Co)", "starting_structure": "a calculated one from the Alexandria database"}, "ground_state": {"method": "r²SCAN+U", "program": "dft", "energy_above_hull_meV_per_atom": 10, "magnetic_order": "ferromagnetic", "kind_of_order_is_decided_in_this_method": false}, "notes_on_the_results": {"notes": ["The conductivity isn't settled, since in displacements as large as thermal motion's at 600 K the cubic forces are 35.9% of the harmonic ones, and we trust force constants of the lattice at rest only up to 30%. The fitted force constants give no imaginary phonon.", "Its phonons' widths are on average 15.4% of their frequencies, counting none as over 100%, where we trust this perturbation theory only up to 8%. Without four-phonon scattering, whose calculated rates are unsure once they are so high, the mean width would be 9.3%. The solution itself came to 0.53 W/(m K), as a mean over directions. That and the figures below may be far off, and count as no values. In our tests, crystals that were too anharmonic mostly came out at 0.4 to 0.9 times their measured conductivities, but CuI at 4 times. The force constants were fitted to the forces in 70 randomly displaced supercells, with Born charges found by perturbation theory with PBEsol+U, on the crystal as relaxed in that, with a U of 3.32 eV on Co.", "By direction, the solution came to 0.55 W/(m K) along a, 0.51 along b and 0.54 along c.", "The heat capacity is 2.22 MJ/(m³ K). In displacements as large as classical thermal motion's, the cubic forces are 36% of the harmonic ones. The strongest bonds set that figure, which says little of a loosely held atom. Over all the modes, most of which carry little heat, the phonons' widths are on average 15.4% of their frequencies, and would be 9.3% without four-phonon scattering. Four-phonon collisions make 24% of the scattering of those that carry the heat.", "Half of the heat is carried by phonons below 30 cm⁻¹, and nine tenths below 229, in a spectrum that reaches 567 and whose widest gap runs from 434 to 473. Half is carried by free paths of over 3.6 nm, in modes that hold 0.80% of the heat capacity. Half is carried by phonons that are faster than 1.5 km/s, and half by those that live longer than 2.3 ps. These medians follow whichever modes still carry the heat, so more scattering can raise them.", "By frequency, in steps of 50 cm⁻¹ from zero, the shares of the heat are 71, 13, 1, 2, 7 and 2%, with 4% above 300. By branch, counted from the lowest at each wavevector, the first 6 carry 19, 23, 24, 2, 1 and 1%, and the other 78 together 31%.", "These are the 8 modes with the largest shares of the heat on this mesh of 250 wavevectors, each with its number of equivalent wavevectors, its frequency, speed and lifetime, and their joint share: branch 3 at q = (0, 1/5, 0), ×2, 20 cm⁻¹, 3.3 km/s, 11 ps, 5.2%; branch 3 at q = (0, 0, 1/5), ×2, 24 cm⁻¹, 2.9 km/s, 5.7 ps, 3.1%; branch 3 at q = (1/5, 0, 0), ×2, 16 cm⁻¹, 2.7 km/s, 9.7 ps, 3.0%; branch 3 at q = (1/5, 1/5, 0), ×4, 24 cm⁻¹, 2.8 km/s, 3.9 ps, 2.4%; branch 3 at q = (0, 1/5, 1/5), ×4, 30 cm⁻¹, 2.7 km/s, 3.0 ps, 2.3%; branch 2 at q = (0, 1/5, 1/5), ×4, 18 cm⁻¹, 1.6 km/s, 6.9 ps, 1.8%; branch 2 at q = (1/5, 1/5, 0), ×4, 14 cm⁻¹, 1.6 km/s, 8.1 ps, 1.7%; branch 1 at q = (1/5, 1/5, 0), ×4, 12 cm⁻¹, 1.5 km/s, 8.8 ps, 1.7%. The modes nearest Γ also stand for the longer waves that the mesh misses, so their shares, and those of the lowest frequencies, depend on the mesh. The four-phonon rates are sampled at random, so the lifetime and share of a mode that is scattered mostly that way can be far off.", "It would be 15% higher without four-phonon scattering, the same with one isotope of each element, and the same by relaxation times. Tunnelling between modes gives 57% of it, or 0.30 W/(m K), which is left out of the shares of the heat above. Our own correction for the longest sound waves, which phono3py's mesh samples poorly, gives 6% of the conductivity. In grains of 100 nm, whose walls scatter every phonon, it is 0.52 W/(m K), or 98% as much. That includes 0.30 W/(m K) of tunnelling, which was calculated again with the walls' scattering added to the modes' widths. Of the heat in those grains, tunnelling aside, half is carried below 30 cm⁻¹ and nine tenths below 229, and the lowest three branches carry 63%. With tunnelling, the conductivity within such a grain is 0.54 W/(m K) along a, 0.49 along b and 0.52 along c. Tunnelling isn't calculated again for the mean values without four-phonon scattering and with one isotope of each element, but is held at 0.30 W/(m K).", "By the fitted force constants, the lowest optical mode at Γ is 42 cm⁻¹, moving the atoms mostly along a, with 95% of its kinetic energy on Cs (64% on Cs1 and 31% on Cs2); and the lowest mode of the waves that double the cell, at q = (0, 0, 1/2), is 28 cm⁻¹, moving the atoms mostly along a, with 61% of its kinetic energy on Cs (35% on Cs2 and 26% on Cs1), 22% on F and 17% on Co. Under 40 cm⁻¹ the fit can be off by tens of cm⁻¹, and can hide a weak instability. A mode can be low because its atoms are heavy, so these shares needn't show which atom is held most loosely.", "At 600 K its phonons are strongly damped. Heat then also shifts their frequencies, which is left out, and can change the value by a third or more.", "A separate calculation of its harmonic spectrum, by frozen waves, found no imaginary mode at its own wavevectors.", "The remaining notes are on the crystal's structure and ground state.", "The crystal's relaxation began in space group R-3c with 28 atoms in the primitive cell, and didn't keep that symmetry.", "The magnetic order is undecided, since the lowest states are too close to rank with confidence."]}, "run_times": {"this_property": ["Drawing of randomly displaced supercells: 3 s on 4 vCPUs (AMD EPYC).", "r²SCAN+U single point, 74 runs (spin-polarised): from 35 s (84 atoms, 4 k-points) to 16 min (140 atoms, 4 k-points) on 16 vCPUs, summing to 5.1 h.", "PBEsol+U single point, 2 runs (28 atoms, 24 k-points, spin-polarised): 67 to 80 s each on 4 vCPUs (Intel Xeon).", "PBEsol+U search for the lowest filling of the orbitals (28 atoms, 9 k-points, spin-polarised, light settings): 15 min on 4 vCPUs (Intel Xeon).", "PBEsol+U relaxation, 2 runs (28 atoms, spin-polarised): 55 s (24 k-points, 9 steps) and 66 s (96 k-points, 2 steps) on 16 vCPUs (Intel Xeon).", "PBEsol+U single point with band energies, 2 runs (28 atoms, 96 k-points, spin-polarised): 55 s (bands at 25 k-points) and 67 s (bands at 55 k-points) on 16 vCPUs (Intel Xeon).", "PBEsol+U DFPT permittivity and Born charges with their ground state (28 atoms, 32 k-points, further k-points of its own for the field's response, spin-polarised): 17 min on 16 vCPUs (Intel Xeon).", "phono3py and FourPhonon, phonon Boltzmann transport with three-phonon scattering and randomly sampled four-phonon processes, after a fit of force constants to given forces (28 atoms, 250 three-phonon q-points): 13 min on 16 vCPUs (AMD EPYC).", "Together these used 93 vCPU-hours."]}}